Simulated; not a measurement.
{"formula": "Y2ScAlO6", "space_group": "P2_1/c", "property": "elastic stiffness", "method": {"name": "r²SCAN, from the stresses under strains of about 1% with the atoms relaxed, at 0 K", "program": "dft", "known_error": "In our tests of r²SCAN on semiconductors and insulators without moments, the bulk modulus was typically 6% from the measured one (167 crystals), and the shear modulus 4%, mostly too high (57)."}, "notes": ["The constants are the independent ones, in Voigt's notation, with x along a and y in the plane of a and b.", "The first three moduli are a polycrystal's, as Hill's means of Reuss's and Voigt's bounds, and they give the sound speeds and the Debye temperature. The hydrostatic bulk modulus is a single crystal's, in the limit of zero pressure. The minimum conductivity is Cahill's estimate of what vibrations alone would carry in the same solid fully disordered, at high temperature, and isn't the crystal's.", "An elastically stable crystal can still have unstable vibrations.", "The remaining notes are on the crystal's structure and ground state.", "The gap in r²SCAN is typically 20 to 30% too narrow, by our tests."], "values": {"bulk_modulus_GPa": 196, "shear_modulus_GPa": 105, "young_modulus_GPa": 267, "poisson_ratio": 0.27, "elastically_stable": true, "elastic_constants_GPa": {"C11": 335, "C12": 140, "C13": 124, "C22": 337, "C23": 132, "C33": 306, "C44": 132, "C55": 107, "C66": 99.0, "C15": 3.2, "C25": 15.5, "C35": -21.6, "C46": 9.1}, "density_g_per_cm3": 5.12, "hydrostatic_bulk_modulus_GPa": 196, "bulk_modulus_bounds_GPa": [196, 197], "shear_modulus_bounds_GPa": [103, 106], "universal_anisotropy_index": 0.17, "bulk_over_shear_modulus": 1.87, "young_moduli_along_x_y_z_GPa": [258, 250, 230], "linear_compressibilities_along_x_y_z_per_TPa": [1.62, 1.51, 1.97], "longitudinal_sound_speed_km_per_s": 8.1, "transverse_sound_speed_km_per_s": 4.52, "mean_sound_speed_km_per_s": 5.03, "debye_temperature_K": 670, "minimum_lattice_thermal_conductivity_W_per_m_K": 1.9}, "structure": {"cell": {"a": 5.293, "b": 5.548, "c": 9.266, "beta": 124.55}, "sites": [["Y", "4e", 0.2666, 0.062, 0.7498], ["Sc", "2a", 0, 0, 0], ["Al", "2d", 0.5, 0, 0.5], ["O", "4e", 0.1537, 0.039, 0.2617], ["O", "4e", 0.2624, 0.6884, 0.0544], ["O", "4e", 0.3736, 0.2083, 0.0584]], "relaxed_in": "r²SCAN", "starting_structure": "a calculated one from the Alexandria database"}, "ground_state": {"method": "r²SCAN", "program": "dft", "energy_above_hull_meV_per_atom": 31, "magnetic_order": "none"}, "run_times": {"this_property": ["r²SCAN relaxation in a fixed cell for the elastic constants, 9 runs (20 atoms, 90 k-points): from 8 s (1 step) to 24 s (4 steps) on 16 vCPUs (AMD EPYC), summing to 2.4 min."]}}